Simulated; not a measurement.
{"formula": "Sr3CoInO6", "space_group": "R-3c", "property": "spin–orbit splittings at the band edges", "method": {"name": "r²SCAN with spin–orbit coupling", "program": "dft", "known_error": "In our tests on 11 semiconductors with no atom heavier than tellurium, r²SCAN's split-off energies were typically 5% under the measured ones (in Carrier and Wei, arXiv:cond-mat/0403409), while its gaps are usually too narrow, and its spin splittings have had only one test against measurement (Sakano et al., arXiv:1205.3005)."}, "notes": ["The bands, and so the gap, were made self-consistent with spin–orbit coupling, with no atom moved.", "The crystal has an inversion, which with time reversal keeps every level twofold, so no band's spins are split.", "Coordinates of k are in the reciprocal axes of the conventional cell.", "The remaining notes are on the crystal's structure and ground state.", "In a compound of low-spin Fe, Co or Ni without moments, the gap in r²SCAN+U can be too wide as well as too narrow."], "values": {"r²SCAN_gap_without_the_coupling_eV": 2.37, "r²SCAN_gap_with_the_coupling_eV": 2.36, "valence_top_at": "zone-boundary point k = (0.5, 0.5, 0)", "conduction_bottom_at": "Γ", "valence_spin_splitting_meV": 0, "valence_spin_splitting_coefficient_α_eV_Å": 0, "conduction_spin_splitting_meV": 0, "conduction_spin_splitting_coefficient_α_eV_Å": 0}, "structure": {"cell": {"a": 9.592, "c": 11.058}, "sites": [["Sr", "18e", 0.3684, 0, 0.25], ["Co", "6b", 0, 0, 0], ["In", "6a", 0, 0, 0.25], ["O", "36f", 0.0208, 0.171, 0.3911]], "relaxed_in": "r²SCAN+U (U = 2.3 eV on Co)", "starting_structure": "a guess, made by putting other elements into another crystal's structure, and relaxing or resizing it with learned potentials"}, "ground_state": {"method": "r²SCAN+U", "program": "dft", "energy_above_hull_meV_per_atom": 0, "magnetic_order": "none"}, "notes_on_the_results": {"notes": ["Without the coupling, neither edge is a threefold level that lies clear of the other bands, so no split-off energy is given."]}, "run_times": {"this_property": ["r²SCAN single point, 2 runs (22 atoms): 6 s (32 k-points) and 12 s (128 k-points) on 4 vCPUs (AMD EPYC).", "r²SCAN single point with band energies (22 atoms, 32 k-points, bands at 42 k-points): 10 s on 16 vCPUs (AMD EPYC).", "r²SCAN single point with band energies, 2 runs (22 atoms, 32 k-points): 10 s (bands at 21 k-points) and 20 s (bands at 19 k-points) on 4 vCPUs (AMD EPYC).", "r²SCAN+SOC single point with band energies (22 atoms, 32 k-points, with a search for the band edges over many further k-points): 16 s on 16 vCPUs (AMD EPYC).", "Together these used 10 vCPU-minutes."]}}